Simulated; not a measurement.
{"formula": "Ca4PuH10", "space_group": "R-3m", "property": "orbital make-up of the electronic states", "method": {"name": "r²SCAN, with Löwdin's projections of the states", "program": "our DFT code", "known_error": "In our tests on 61 crystals, our DFT code and VASP agreed within 0.05 eV on a centre and 1 point on a share nine times in ten, but another choice of orbitals often changes a share by 10 to 60% of itself, and typically moves a centre by 0.1 eV, or by 0.3 for an early metal's d and 0.7 for a metal's p."}, "notes": ["Our DFT code projects the states on free atoms' orbitals, made orthogonal by Löwdin's method, and our own script averages over energy, so counts and shares are approximate.", "A shell's centre is the mean energy of the middle 80% of its filled states, over all its element's atoms, and its marks are the means around their 10% and 90% points. Its count includes its share of the bonds, so a formally empty shell has one too.", "Energies are from the Fermi level, and states are counted down to −12 eV, or −17 for Pu 6d. A shell may have gaps between its marks, so its centre is a mean and needn't be a level. Weight in a distant band can pull a mark far out, and the centre too.", "In reality the 5f states of Pu are much changed by spin–orbit coupling and by correlation, which are left out, so their figures are only a rough guide.", "Densities of states are of both spins, and are converged to about 5%, except beside narrow peaks and in dips. Those at the Fermi level are averaged over about 0.1 eV, so beside a steep edge they take in its tail.", "The rest of the states lies in shells that aren't named, such as most elements' outer s, or in no orbital, as between the atoms. Most metals' empty p shells aren't projected on, so their neighbours' counts and shares take in part of that weight.", "The empty d shell of Ca is projected on for the shares, and not for the counts.", "The d shells of Ca and Pu are wide enough to take in part of the neighbours' states, so their weight in the filled states and at the Fermi level can be too high.", "The remaining notes are on the crystal's structure and ground state.", "A partly filled 5f shell has several states in r²SCAN, and a calculation can end in one that is up to 0.1 eV per atom above the lowest, with another gap and another ranking of the magnetic orders. In our tests, r²SCAN's volumes for metals with moments on plutonium ran from 6% too small to 10% too large.", "The ground state's moments on plutonium are the spins alone, without the orbital moments that spin–orbit coupling brings. The real moments on plutonium, and their order, may be quite different, and in many such metals they vanish.", "DFT can miss strong correlation in the 5f bands of plutonium, so the real states at the Fermi level may be quite different.", "r²SCAN can give a metal moments that are too large, or that the real one lacks, and can choose the wrong order."], "caution": "The crystal's structure or ground state is in some doubt; see the notes after the results.", "values": {"filled_shells": {"Pu 6d": {"electrons_per_atom": 2.2, "centre_eV": -3.4, "lower_mark_eV": -5.4, "upper_mark_eV": -0.6}, "Pu 5f": {"electrons_per_atom": 5.4, "centre_eV": -0.96, "lower_mark_eV": -1.9, "upper_mark_eV": -0.4}, "H 1s": {"electrons_per_atom": 1.5, "centre_eV": -3.84, "lower_mark_eV": -5.3, "upper_mark_eV": -2.7}}, "states_at_the_fermi_level_per_eV_per_atom": 0.039, "mean_states_per_eV_per_atom_in_ranges_from_the_fermi_level": {"−1.5 to 0 eV": 0.24, "−0.3 to 0 eV": 0.083, "0 to 0.3 eV": 0.039, "0 to 1.5 eV": 0.24}, "shares_at_the_fermi_level_percent": {"Pu 6d": 41, "Ca 3d": 27, "Pu 5f": 25, "H 1s": 1, "the rest": 6}, "states_at_the_fermi_level_per_eV_per_atom_of_its_element": {"Ca 3d": 0.039, "Pu 6d": 0.24, "Pu 5f": 0.15, "H 1s": 0.001}}, "structure": {"cell": {"a": 3.798, "c": 47.14}, "sites": [["Ca", "6c", 0, 0, 0.2], ["Ca", "6c", 0, 0, 0.4001], ["Pu", "3a", 0, 0, 0], ["H", "6c", 0, 0, 0.0488], ["H", "6c", 0, 0, 0.1502], ["H", "6c", 0, 0, 0.2497], ["H", "6c", 0, 0, 0.3499], ["H", "6c", 0, 0, 0.4498]], "relaxed_in": "r²SCAN", "starting_structure": "a calculated one from the Alexandria database"}, "ground_state": {"method": "r²SCAN", "program": "our DFT code", "energy_above_hull_meV_per_atom": 23, "magnetic_order": "ferromagnetic", "kind_of_order_is_decided_in_this_method": false}, "notes_on_the_results": {"notes": ["Within 1.5 eV of the Fermi level the density of states, per eV and atom and averaged over about 0.1 eV, is highest (0.47) at +0.75 eV. Within 1.5 eV of the Fermi level it is lowest (0.038) at −0.05 eV.", "The remaining notes are on the crystal's structure and ground state.", "The magnetic order is undecided, since the lowest states are too close to rank with confidence.", "Spin–orbit coupling takes the ground state's density of states at the Fermi level from 0.04 to 0.09 per eV per atom."]}, "run_times": {"this_property": ["Our DFT code, r²SCAN single point with density of states, 2 runs (15 atoms, 11×11×11 k-mesh, 20×20×20 k-mesh for the density of states, spin-polarised): 2.0 to 2.1 min each on 16 vCPUs (Intel Xeon).", "Of these, the runs added for the analysis of the shells (methods run: r²SCAN) used 34 vCPU-minutes.", "Of these, the runs added for the analysis of the Fermi level (methods run: r²SCAN) used 32 vCPU-minutes.", "A calculation may also rest on runs that weren't added for it."]}}